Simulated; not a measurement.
{"property": "hyperfine couplings of a paramagnetic defect, as ESR and ENDOR would see them", "host": "zinc-blende GaP", "formula": "GaP", "defect": "an interstitial Ga", "symbol": "Ga_i", "charge": 0, "spin_S": "1/2", "method": "Every coupling is calculated by DFT, and not measured, in the plane-wave PAW program VASP 6.6.1 (a patched build), with the tensors as in Szász, Hornos, Marsman and Gali (Phys. Rev. B 88, 075202). Each is under its method's name: the screened hybrid HSE06; DD-PBE0, an unscreened hybrid with a share of 1/ε∞ = 0.107 of exact exchange (with ε∞ from r²SCAN in our DFT code); the meta-GGA r²SCAN; or the GGA PBEsol. With less exact exchange a trapped carrier tends to spread further. The cell has 216 sites, on r²SCAN's lattice from our DFT code, with one mean-value k-point, a cutoff of 280 eV and the PAW files Ga_GW and P_GW. The starting structure and the spin came from an earlier search over sites, shapes and spins, in r²SCAN and HSE06 in our DFT code. HSE06 relaxed it at that spin, aiming at forces under 0.05 eV/Å. Each method was then made self-consistent at that one structure and spin, from HSE06's orbitals. To show the one k-point's error, which is probably smaller in the hybrids, PBEsol was also run on a 2×2×2 Monkhorst–Pack mesh. It leaves out the frozen core's polarisation at Ga and P. No quadrupole coupling is given for Ga, as the field gradient there depends too much on the PAW file or on spin–orbit coupling. The calculation is scalar-relativistic, with no spin–orbit coupling, and so has no g shift and no orbital term. It has no vibrations either. Nuclear spins, moments and abundances are from EasySpin's table, after Stone (IAEA INDC(NDS)-0658 and 0650).", "lab_check": "For nuclei other than transition-metal guests' own, the method passed its check against 73 measured couplings of 45 centres: HSE06's median error in a coupling's size was 7%, with 65 within 30%. DD-PBE0's was 7%, r²SCAN's 10% and PBEsol's 19%. HSE06's median error in 16 measured quadrupole couplings' sizes was 8%, and 58 of 71 centres had the point group of their source's model. Signs weren't checked, and many of the measured values were read from abstracts or from others' tables. Another 8 measured centres have no finished calculation.", "known_error": "In tests in HSE06 on a few centres, the largest coupling of the atom with the most spin changed by up to 7% in a cell twice as large (5 centres, in SiC, AlN, Si₃N₄ and HfO₂), by up to 3% with a higher cutoff and finer grids (9 centres), and by under 1% when relaxed further (10). In the first two of those tests, weaker couplings changed by up to 11% and 6%. All of those were at the Γ point. For five more centres in smaller cells of InGaZnO₄, In₂O₃ and ZnO, three of them at a mean-value point, the higher cutoff and finer grids changed none by over 4%. In narrower gaps the spin reaches further, and the errors are larger: for Se⁺ in Si, in PBEsol, 512 sites on a mesh changed the nearest Si's coupling by about 20%, and a weaker one by over a factor of two. Each PAW file was tested on a few small radicals or free ions, against all-electron X2C in PySCF in the same functional, with the coupling's operator by our own code. Each isotope below has VASP's error in a for the worst test with s-like spin, and for the worst with pure p or d spin, whose a comes from polarisation alone, where there was such a test. Those errors are percentages of the all-electron HSE06 value, and a positive one lies on the side away from zero. With p or d spin, much of r²SCAN's and PBEsol's difference from HSE06 in a is this error in the core's treatment, so b and the atoms' spins compare the functionals more fairly. The field gradients weren't tested in that way. Quadrupole couplings of B, Zn, Ga, Ge and In may be somewhat off. Searching 47 defects again, with three times the random moves, found a state that was over 0.1 eV lower at 5 of their 154 stable charges (3%), all in oxides.", "definitions": "Couplings are for H = S·A·I, with the state's whole spin S, and include the sign of the isotope's magnetic moment. The isotropic part a is the contact term. The axial part b is half of the dipolar principal value of largest size, so an axial tensor has a + 2b along its axis and a − b across it. At g = 2, 28.0 MHz splits a line by 1 mT. Vzz is the electric field gradient's principal value of largest size, and η is |Vxx − Vyy|/|Vzz|. In the methods other than HSE06, b and Vzz are from the principal values whose axes lie nearest to HSE06's. An atom's spin is the net spin, in electrons, of all the space that is nearer to it than to any other atom, so a vacancy's is shared among its neighbours. The parts by angular momentum are those within its PAW sphere, which misses much of a diffuse orbital and can take in some of a neighbour's. Places are in Å from the defect's middle. They and the axes are in the Cartesian frame of the primitive cell below. A small v is a vacancy.", "notes": ["In the search this charge was never the lowest, at any Fermi level in the gap, so it would be seen only out of equilibrium, as after light or irradiation.", "The search left doubts about this state, such as whether the rearranged host holds its carrier as much as the defect does, or whether it's the lowest."], "structure_in_HSE06": {"in_words": "One Ga lies between the sites, with 3 P at 2.30 to 2.43 Å and 2 Ga at 2.67 to 2.93 Å. One Ga lies between the sites, with 3 P at 2.38 to 2.62 Å and 4 Ga at 2.67 to 2.76 Å. A 4-fold site of Ga is empty, 1.27 Å from the Ga and 1.75 Å from the Ga. Those two atoms are 2.67 Å apart. A host's atom between the sites, with an empty site beside it, has sometimes just swung aside, with its bonds whole.", "atoms_as_element_x_y_z_spin": ["Ga -0.11 -0.89 -0.89 0.36", "Ga -0.37 0.99 0.99 0.05", "P 1.97 -1.58 -1.58 0.06", "P 1.95 1.37 1.36 0.01", "P -0.95 1.29 -1.55 0.04", "P -0.96 -1.55 1.29 0.04", "Ga 0.60 2.77 2.76 0.01", "Ga -2.28 2.67 -0.06 0.02", "Ga -2.29 -0.06 2.67 0.02", "Ga 0.53 -2.91 -2.92 0.02", "Ga -2.30 -0.13 -2.89 0.02", "Ga -2.30 -2.89 -0.13 0.02", "P -0.86 1.31 4.01 0.01", "P -0.85 4.02 1.30 0.01"]}, "spin_on_all_atoms_by_element": {"HSE06": {"Ga": 0.66, "P": 0.34}, "DD-PBE0": {"Ga": 0.65, "P": 0.36}, "r²SCAN": {"Ga": 0.65, "P": 0.35}, "PBEsol": {"Ga": 0.63, "P": 0.37}, "PBEsol on the mesh": {"Ga": 0.63, "P": 0.38}}, "isotopes": {"⁶⁹Ga": {"I": "3/2", "γ/2π_MHz/T": 10.248, "Q_barn": 0.171, "natural_abundance_percent": 60.108, "tests_on_radicals": {"with s-like spin": {"all_electron_a_in_HSE06_MHz": 1783, "VASP's_error_percent": {"HSE06": 1, "r²SCAN": -4, "PBEsol": 1}}, "with pure p spin": {"all_electron_a_in_HSE06_MHz": -310, "VASP's_error_percent": {"HSE06": 6, "r²SCAN": 39, "PBEsol": 2}}, "VASP's_error_in_b_in_HSE06_percent": 3}}, "³¹P": {"I": "1/2", "γ/2π_MHz/T": 17.251, "natural_abundance_percent": 100.0, "tests_on_radicals": {"with s-like spin": {"all_electron_a_in_HSE06_MHz": 1159, "VASP's_error_percent": {"HSE06": 2, "r²SCAN": -4, "PBEsol": 3}}, "with pure p spin": {"all_electron_a_in_HSE06_MHz": 131, "VASP's_error_percent": {"HSE06": 14, "r²SCAN": -21, "PBEsol": 31}}, "VASP's_error_in_b_in_HSE06_percent": -1}}}, "about_the_shells": "No symmetry was imposed on the runs. The approximate point group has those of the crystal's operations that keep the nearby atoms within 0.07 Å (0.2 Å in a flexible network, if its bonds match), and the main spins and their couplings within 15%, in HSE06 or on a mesh if one was run. Spins and tensors are averaged over it, since the supercell and its k-point often have less symmetry than the defect. Where they split like nuclei by more than that, the group found is too low. A shell is the nuclei of one element that lie about as far from the defect's middle and whose principal values match within about 5% of the largest, by symmetry or by chance. Its values are their mean, and its place, neighbours and axis are those of one of them. Only the defect's own atoms, those with the most spin and the most strongly coupled are given, and none that lies nearly as close to the defect's image in the next cell. The values are for one frozen structure, whose spin can be gathered on fewer atoms than ESR finds. A real centre that hops or tunnels between like distortions shows their average, and one on another of the host's sites may differ.", "approximate_point_group": "Cs", "shells": [{"nucleus": "⁶⁹Ga", "count": 1, "role": "the defect's own and the one with the most spin in HSE06", "place_Å": "-0.11 -0.89 -0.89", "neighbours": "3 P at 2.30 to 2.43 Å and 1 Ga at 2.67 Å", "spin_on_each_atom": {"HSE06": 0.359, "DD-PBE0": 0.33, "r²SCAN": 0.35, "PBEsol": 0.291, "PBEsol on the mesh": 0.29}, "spin_in_its_sphere_in_HSE06": {"s": 0.112, "p": 0.193, "d": 0.005}, "isotropic_a_MHz": {"HSE06": 1760, "DD-PBE0": 1612, "r²SCAN": 1667, "PBEsol": 1400, "PBEsol on the mesh": 1432}, "axial_b_MHz": {"HSE06": 80.3, "DD-PBE0": 74.0, "r²SCAN": 80.9, "PBEsol": 64.8, "PBEsol on the mesh": 64.1}, "principal_values_in_HSE06_MHz": [1920, 1681, 1678], "axis_of_b_in_HSE06": "0.63 0.55 0.55"}, {"nucleus": "⁶⁹Ga", "count": 1, "role": "the defect's own", "place_Å": "-0.37 0.99 0.99", "from_the_nearest_atom_with_the_most_spin_Å": 2.67, "neighbours": "3 P at 2.38 to 2.62 Å and 4 Ga at 2.67 to 2.76 Å", "spin_on_each_atom": {"HSE06": 0.048, "DD-PBE0": 0.049, "r²SCAN": 0.05, "PBEsol": 0.05, "PBEsol on the mesh": 0.051}, "spin_in_its_sphere_in_HSE06": {"s": 0.002, "p": 0.041, "d": 0.002}, "isotropic_a_MHz": {"HSE06": 10.1, "DD-PBE0": 55.2, "r²SCAN": 29.1, "PBEsol": 116, "PBEsol on the mesh": 142}, "axial_b_MHz": {"HSE06": 16.7, "DD-PBE0": 16.2, "r²SCAN": 17.3, "PBEsol": 15.1, "PBEsol on the mesh": 14.9}, "principal_values_in_HSE06_MHz": [43.4, -7.29, -5.9], "axis_of_b_in_HSE06": "-0.33 0.67 0.67"}, {"nucleus": "³¹P", "count": 2, "place_Å": "-0.96 -1.55 1.29", "from_the_nearest_atom_with_the_most_spin_Å": 2.43, "neighbours": "5 Ga at 2.37 to 2.62 Å", "spin_on_each_atom": {"HSE06": 0.038, "DD-PBE0": 0.039, "r²SCAN": 0.039, "PBEsol": 0.039, "PBEsol on the mesh": 0.041}, "spin_in_its_sphere_in_HSE06": {"s": 0.008, "p": 0.011, "d": 0.003}, "isotropic_a_MHz": {"HSE06": 181, "DD-PBE0": 186, "r²SCAN": 192, "PBEsol": 183, "PBEsol on the mesh": 196}, "axial_b_MHz": {"HSE06": 8.11, "DD-PBE0": 8.36, "r²SCAN": 7.9, "PBEsol": 7.97, "PBEsol on the mesh": 8.18}, "principal_values_in_HSE06_MHz": [197, 174, 172], "axis_of_b_in_HSE06": "0.06 -0.29 0.96"}, {"nucleus": "³¹P", "count": 1, "place_Å": "1.97 -1.58 -1.58", "from_the_nearest_atom_with_the_most_spin_Å": 2.3, "neighbours": "4 Ga at 2.30 to 2.38 Å", "spin_on_each_atom": {"HSE06": 0.063, "DD-PBE0": 0.062, "r²SCAN": 0.063, "PBEsol": 0.059, "PBEsol on the mesh": 0.058}, "spin_in_its_sphere_in_HSE06": {"s": 0.007, "p": 0.025, "d": 0.004}, "isotropic_a_MHz": {"HSE06": 141, "DD-PBE0": 133, "r²SCAN": 144, "PBEsol": 120, "PBEsol on the mesh": 119}, "axial_b_MHz": {"HSE06": 18.0, "DD-PBE0": 17.5, "r²SCAN": 17.6, "PBEsol": 15.9, "PBEsol on the mesh": 15.7}, "principal_values_in_HSE06_MHz": [177, 124, 123], "axis_of_b_in_HSE06": "0.96 -0.19 -0.19"}, {"nucleus": "⁶⁹Ga", "count": 1, "place_Å": "0.53 -2.91 -2.92", "from_the_nearest_atom_with_the_most_spin_Å": 2.93, "neighbours": "4 P at 2.33 to 2.38 Å", "spin_on_each_atom": {"HSE06": 0.022, "DD-PBE0": 0.021, "r²SCAN": 0.019, "PBEsol": 0.021, "PBEsol on the mesh": 0.02}, "spin_in_its_sphere_in_HSE06": {"s": 0.004, "p": -0.002, "d": 0.012}, "isotropic_a_MHz": {"HSE06": 74.6, "DD-PBE0": 76.1, "r²SCAN": 77.3, "PBEsol": 77.2, "PBEsol on the mesh": 67.6}, "axial_b_MHz": {"HSE06": 0.54, "DD-PBE0": 0.75, "r²SCAN": 0.46, "PBEsol": 1.14, "PBEsol on the mesh": 1.11}, "principal_values_in_HSE06_MHz": [75.6, 74.0, 74.0], "axis_of_b_in_HSE06": "0.88 -0.34 -0.34"}, {"nucleus": "³¹P", "count": 2, "place_Å": "-0.87 -1.49 -4.21", "from_the_nearest_atom_with_the_most_spin_Å": 3.45, "neighbours": "4 Ga at 2.36 to 2.38 Å", "spin_on_each_atom": {"HSE06": 0.019, "DD-PBE0": 0.019, "r²SCAN": 0.019, "PBEsol": 0.019, "PBEsol on the mesh": 0.019}, "spin_in_its_sphere_in_HSE06": {"s": 0.003, "p": 0.003, "d": 0.002}, "isotropic_a_MHz": {"HSE06": 58.0, "DD-PBE0": 56.5, "r²SCAN": 63.6, "PBEsol": 54.3, "PBEsol on the mesh": 50.3}, "axial_b_MHz": {"HSE06": 2.89, "DD-PBE0": 2.81, "r²SCAN": 3.0, "PBEsol": 2.83, "PBEsol on the mesh": 3.04}, "principal_values_in_HSE06_MHz": [63.8, 55.4, 54.7], "axis_of_b_in_HSE06": "-0.15 -0.01 0.99"}, {"nucleus": "³¹P", "count": 1, "place_Å": "1.88 -4.25 -4.26", "from_the_nearest_atom_with_the_most_spin_Å": 5.16, "neighbours": "4 Ga at 2.33 to 2.36 Å", "spin_on_each_atom": {"HSE06": 0.013, "DD-PBE0": 0.013, "r²SCAN": 0.014, "PBEsol": 0.013, "PBEsol on the mesh": 0.013}, "spin_in_its_sphere_in_HSE06": {"s": 0.003, "p": 0.006}, "isotropic_a_MHz": {"HSE06": 52.4, "DD-PBE0": 51.9, "r²SCAN": 54.9, "PBEsol": 54.5, "PBEsol on the mesh": 54.8}, "axial_b_MHz": {"HSE06": 4.07, "DD-PBE0": 3.91, "r²SCAN": 4.16, "PBEsol": 3.55, "PBEsol on the mesh": 3.77}, "principal_values_in_HSE06_MHz": [60.5, 48.3, 48.3], "axis_of_b_in_HSE06": "0.62 -0.56 -0.56"}, {"nucleus": "³¹P", "count": 2, "place_Å": "-3.64 1.27 -4.22", "from_the_nearest_atom_with_the_most_spin_Å": 5.31, "neighbours": "4 Ga at 2.35 to 2.36 Å", "spin_on_each_atom": {"HSE06": 0.013, "DD-PBE0": 0.012, "r²SCAN": 0.013, "PBEsol": 0.011, "PBEsol on the mesh": 0.011}, "spin_in_its_sphere_in_HSE06": {"s": 0.002, "p": 0.006}, "isotropic_a_MHz": {"HSE06": 49.5, "DD-PBE0": 49.2, "r²SCAN": 51.8, "PBEsol": 52.2, "PBEsol on the mesh": 53.1}, "axial_b_MHz": {"HSE06": 4.08, "DD-PBE0": 3.82, "r²SCAN": 4.08, "PBEsol": 3.47, "PBEsol on the mesh": 3.38}, "principal_values_in_HSE06_MHz": [57.7, 45.5, 45.4], "axis_of_b_in_HSE06": "0.57 -0.56 0.60"}], "agreement_between_methods": {"about": "Each is against HSE06. The overlap is 1 − Σ|s − s′|/Σ(|s| + |s′|) over all atoms, and is 1 where their spins are the same. The counts and the mean are over the shells above that have a principal value of 5 MHz or more in HSE06, and the mean is of the changes' sizes, in the principal value whose axis lies nearest to that of HSE06's largest.", "DD-PBE0": {"overlap_of_the_atoms'_spins": 0.97, "shells_with_the_same_sign_of_a": "8 of 8", "same_strongest_shell": true, "mean_change_in_the_largest_principal_value_percent": 16}, "r²SCAN": {"overlap_of_the_atoms'_spins": 0.98, "shells_with_the_same_sign_of_a": "8 of 8", "same_strongest_shell": true, "mean_change_in_the_largest_principal_value_percent": 10}, "PBEsol": {"overlap_of_the_atoms'_spins": 0.92, "shells_with_the_same_sign_of_a": "8 of 8", "same_strongest_shell": true, "mean_change_in_the_largest_principal_value_percent": 36}}, "host_crystal": {"space_group": "F-43m", "primitive_cell_Å": ["2.7260 -2.7260 0.0000", "-2.7260 0.0000 -2.7260", "2.7260 2.7260 0.0000"], "supercell_matrix": [[-3, -6, -3], [-3, 0, 3], [-3, 0, -3]], "nearest_image_Å": 16.4}, "run_times": ["a rough start in PBEsol or PBEsol+U, an HSE06 relaxation, and the couplings in HSE06 and then in the three other methods, and in PBEsol on a mesh, in VASP (217 atoms): 4,652 s on 32 vCPUs (Intel Xeon)."]}